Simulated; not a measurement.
{"formula": "C12H4CoS12", "space_group": "P-1", "property": "magnetic ground state among collinear orders", "method": {"name": "r²SCAN+rVV10", "program": "dft", "known_error": "On metals of V to Ni other than oxides and halides in our tests, it told rightly whether a magnet has a net moment or is an antiferromagnet in 82 of 96, made strong magnets' net moments 14% too large on average, and gave moments to 13 of 22 that have no magnetic order. Its competing phases and elements may have used any of our builds. Put on one zero, their energies agreed within 0.13 meV per atom in nine of ten, but about one magnetic run in fifty ended in another state."}, "notes": ["The moments are spins alone, and a site's is that within a sphere whose radius is about 0.4 of its atom's shortest bond.", "Plain r²SCAN's moments in the antiferromagnetic metals that we tested were about right where the measured ones are large, but 1 to 2 μB too high where those are about 2 μB or less. Plain r²SCAN also gives moments, small or large, to many metals that have no magnetic order.", "Without a U, r²SCAN+rVV10 can turn an insulating salt or complex with moments into a metal."], "caution": "Some of these results are doubtful; see the notes after them.", "values": {"magnetic_order": "antiferromagnetic", "kind_of_order_is_decided_in_this_method": true, "net_moment_μB_per_formula_unit": 0.0, "site_moments_μB": {"Co": [0.93, -0.93]}, "list_of_orders": [{"order": "the ground state's order (spins opposed in all of the Co–Co pairs at 3.23 Å, all at 4.50 Å, all at 10.41 Å and all at 11.15 Å)", "energy_meV_per_magnetic_atom": -41}, {"order": "spins opposed in all of the Co–Co pairs at 3.23 Å, all at 4.50 Å, none at 10.41 Å and none at 11.15 Å", "energy_meV_per_magnetic_atom": -32}, {"order": "spins opposed in all of the Co–Co pairs at 3.23 Å, all at 4.50 Å, none at 10.41 Å and all at 11.15 Å", "energy_meV_per_magnetic_atom": -31}, {"order": "spins opposed in all of the Co–Co pairs at 3.23 Å, none at 4.50 Å, all at 10.41 Å and all at 11.15 Å", "energy_meV_per_magnetic_atom": -29}, {"order": "parallel spins on Co (0.6 μB on Co)", "energy_meV_per_magnetic_atom": 0}]}, "structure": {"cell": {"a": 7.657, "b": 10.79, "c": 11.657, "alpha": 66.27, "beta": 83.37, "gamma": 79.05}, "sites": [["Co", "2i", 0.2083, 0.0022, 0.0194], ["C", "2i", 0.0906, 0.3568, 0.1518], ["C", "2i", 0.1199, 0.081, 0.7452], ["C", "2i", 0.1152, 0.306, 0.3841], ["C", "2i", 0.1235, 0.2459, 0.5121], ["C", "2i", 0.1343, 0.4704, 0.1539], ["C", "2i", 0.1716, 0.1974, 0.7431], ["C", "2i", 0.3216, 0.7934, 0.2769], ["C", "2i", 0.3596, 0.5331, 0.8654], ["C", "2i", 0.364, 0.9139, 0.2742], ["C", "2i", 0.3793, 0.7461, 0.5056], ["C", "2i", 0.3996, 0.6492, 0.8642], ["C", "2i", 0.386, 0.6894, 0.6334], ["H", "2i", 0.0713, 0.3407, 0.0686], ["H", "2i", 0.1532, 0.5626, 0.0729], ["H", "2i", 0.336, 0.4441, 0.9485], ["H", "2i", 0.4111, 0.6707, 0.9459], ["S", "2i", 0.0655, 0.2227, 0.2943], ["S", "2i", 0.0884, 0.9465, 0.8861], ["S", "2i", 0.0794, 0.0813, 0.6011], ["S", "2i", 0.1629, 0.4714, 0.2981], ["S", "2i", 0.1842, 0.3304, 0.597], ["S", "2i", 0.2179, 0.211, 0.8771], ["S", "2i", 0.2646, 0.7837, 0.1434], ["S", "2i", 0.3273, 0.6574, 0.4218], ["S", "2i", 0.3601, 0.0556, 0.1377], ["S", "2i", 0.3441, 0.5233, 0.7227], ["S", "2i", 0.4164, 0.9125, 0.4155], ["S", "2i", 0.433, 0.7779, 0.7195]], "relaxed_in": "r²SCAN+rVV10", "starting_structure": "a measured one from the Crystallography Open Database"}, "ground_state": {"method": "r²SCAN+rVV10", "program": "dft", "energy_above_hull_meV_per_atom": 285}, "notes_on_the_results": {"notes": ["By their coarse meshes of k-points, the list's energies can be several meV off.", "Some of its opposed spins lie within one molecule or ion, so they may only be paired there, with no long-range order.", "Spins are opposed in all of the Co–Co pairs at 3.28 Å and in all at 4.43 Å. The spins form alternating (100) layers, 3.1 to 4.4 Å apart.", "This is the lowest state found from 22 collinear starts. The list's distances and energies, per Co, are from rougher runs with fewer k-points, on the structure relaxed from parallel spins. With the two compared states relaxed and with the full k-points, this state lies 51 meV per Co below the state whose large Co spins are parallel. The list leaves out further states, from −28 up."]}}